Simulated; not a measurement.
{"formula": "Sc3SnC", "space_group": "Pm-3m", "property": "dilute substitutional solute", "of": {"solute": "In"}, "method": {"name": "r²SCAN supercell, relaxed in a fixed cell and corrected for its strain", "program": "dft", "known_error": "In pure non-magnetic metals, plain r²SCAN missed 22 measured heats of solution by 0.13 eV on average and up to 0.5, 32 changes of volume by 0.6 Å³ and up to 3.8, with transition metals' the worst, and 18 bindings with a vacancy by 0.07 eV and up to 0.2, and all three heats at saturation were 0.3 to 0.7 eV too high; no compound was checked."}, "notes": ["One atom of In took the place of one of Sn or Sc or C in a supercell of 50 atoms that repeats every 10.1 Å, and the atoms were relaxed in the fixed cell. Each of three unlike sites was calculated.", "Only the kinds of vacancy beside the solute were calculated, and the host's commonest may be another.", "The values leave out spin–orbit coupling."], "values": {"replaces": "Sn", "heat_of_solution_from_its_element_eV": -2.47, "chemical_potential_of_the_replaced_atom_for_that_heat_from_its_element_eV": -2.75, "heat_of_solution_at_saturation_eV": -0.15, "change_of_volume_Å3_per_solute_atom": 1.0, "strongest_binding_with_a_neighbouring_vacancy_eV": -0.16, "that_vacancy_is_of": "Sc"}, "structure": {"cell": {"a": 4.523}, "sites": [["Sc", "3c", 0, 0.5, 0.5], ["Sn", "1a", 0, 0, 0], ["C", "1b", 0.5, 0.5, 0.5]], "relaxed_in": "r²SCAN", "starting_structure": "a calculated one from the Materials Project"}, "ground_state": {"method": "r²SCAN", "program": "dft", "energy_above_hull_meV_per_atom": 0, "magnetic_order": "none"}, "notes_on_the_results": {"notes": ["Its heat of solution on Sn is −2.47 eV, counted from tetragonal In (space group I4/mmm), so dissolving it gives off heat. That is for the growth of the host that favours the solute most, with a chemical potential, counted from the element at 0 K, of −2.75 eV for Sn, in equilibrium with elemental Sc and solid Sc₂C (structure by analogy). The heat would be 1.30 eV on Sc and 3.54 eV on C, in the growth that favours each. So those differences needn't be site preferences. The In prefers the site of Sn to that of Sc by 5.11 eV where the host is grown poorest in Sn, the site of Sn to that of Sc by 1.17 eV where it is poorest in Sc, and the site of Sn to that of Sc by 4.40 eV where it is poorest in C. At saturation the heat on Sn is −0.15 eV, with chemical potentials, counted from the elements at 0 K, of −0.09 eV for In and −0.52 eV for Sn, in equilibrium with solid Sc₃InC from the Materials Project. With little or no cost even then, it may dissolve far beyond the dilute limit, or form a compound that isn't listed.", "With the In on Sn, relaxing moves the nearest atoms: 12 Sc by under 0.01 Å. The In stays on the site, and as nearest neighbours has 12 Sc at 3.19 Å. By the cell's stress and the host's bulk modulus, each atom of In would swell the crystal by 1.0 Å³, or 6% of a mean atom's volume. This state has no moments, and no run started with one on the solute.", "On Sc the In would change the volume by +1.3 Å³, and has 2 C at 2.27 Å. On C it would change the volume by +39.8 Å³, and has 6 Sc at 2.52 Å.", "Its binding energy with a vacancy of Sc at 3.20 Å is −0.16 eV, so they repel. There the In, which is on Sn, moves 0.07 Å away from the empty site. That is counted from the solute and the vacancy in cells of their own, with every cell corrected for its strain.", "No site between the atoms was calculated. Each cell was relaxed again after the In, or a lone vacancy's neighbour, had been pushed 0.3 Å off its place, so that no symmetry could hold it. That gained no more than 0.02 eV. A lower form may still have been missed. Zero-point motion and the entropy of vibrations are left out."]}, "run_times": {"this_property": ["Choice of a supercell: 3 s on 16 vCPUs (AMD EPYC).", "r²SCAN single point, 3 runs (5 atoms, 1,800 k-points): 44 s each on 4 vCPUs (AMD EPYC), summing to 2.2 min.", "r²SCAN single point, 10 runs: from 54 s (49 atoms, 3×3×3 k-mesh, spin-polarised) to 3.5 min (50 atoms, 180 k-points) on 16 vCPUs (AMD EPYC), summing to 18 min.", "r²SCAN relaxation in a fixed cell, 15 runs (3×3×3 k-mesh): from 26 s (50 atoms, 3 steps) to 99 s (50 atoms, 5 steps) on 16 vCPUs (AMD EPYC), summing to 13 min.", "Together these used 8.5 vCPU-hours.", "Its runs, timed or not, include those on the perfect crystal, but not any shared ones behind its elements' energies and its competing phases."]}}